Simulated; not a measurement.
{"film": "amorphous In–Ga–Zn oxide (In:Ga:Zn = 1:1:2)", "defect": "one H in an oxygen vacancy", "method": "Plane-wave PAW DFT in VASP 6.6.1, with the potentials In_d, Ga_d_GW, Zn, O and H, at 450 eV, in a periodic amorphous cell of about 72 metal atoms, made self-consistent at the one k-point (¼, ¼, ¼). Each run begins with a rough one in PBEsol, which in a charged cell gives a BRMIX warning, as it starts from neutral atoms. Every run is a single point at a structure that r²SCAN relaxed in our DFT code, in a cell that a learned potential had quenched. A defect's structure is a minimum from a search about one site. It needn't be the lowest there, nor its charge the stable one. The cell has one defect for about 100 O, and a uniform background cancels any charge. Its O are matched to the perfect film's by the least movement, which also names any vacant site, and a distance from the defect is from the nearest of that site and its H. r²SCAN and LAK are meta-GGAs, and HSE06 is a screened hybrid. A hyperfine coupling, as ESR or ENDOR sees it, is between the cell's one unpaired electron and a nucleus, with the atoms at rest, scalar relativity and no spin–orbit coupling. It has an isotropic (Fermi contact) part and a dipolar one, and its principal values include both. The core's polarisation is included for O, and left out for the metals. The nuclear g-factors are 5.586 for ¹H, −0.758 for ¹⁷O, 1.231 for ¹¹⁵In, 1.344 for ⁶⁹Ga and 0.350 for ⁶⁷Zn, from PySCF's table. An atom's spin is that within its own sphere, so the atoms' spins add up to less than one, and H's small sphere holds only about 37% of a neutral H atom's. The spread is the share of the atoms over which the spin lies, by the participation ratio of their spins' sizes. The pattern's standard deviation is that in field of all the ESR lines together, resolved splittings included, from the couplings of all the cell's In, Ga and H, taken as those isotopes, over all directions, at a g of 2 and in a much greater field. It isn't one line's width, and where one nucleus gives most of it, ESR may see separate lines. In, Ga and Zn count as bonded to O within 2.65, 2.35 and 2.5 Å, and to H within 2.45, 2.2 and 2.25, and H to O within 1.3.", "film's_making": "The film is modelled by 8 cubic, periodic and stoichiometric cells of 162 atoms, with no surface and no hydrogen of their own. A learned potential cooled each from a melt, at 30 K/ps from 1,900 to 700 K, at no pressure. Most compositions were cooled more slowly, but those like this one then tend to crystallise. r²SCAN relaxed the cells to zero pressure, though a cube keeps a shear stress of about 1 GPa, and aged them: it put a vacancy (neutral, and +2) or a proton at each O, or a hydride beside each metal atom, relaxed, undid that and relaxed again, and kept any form that was over 0.04 eV lower with no O–O or metal–metal bond. A wider search can still find lower ones. A sputtered or ALD film isn't made so, and its structure may differ.", "known_errors": "Such a form is almost never the stable one, and many sites have none. Of about 2,100, 99% lay over the mean of the two neighbouring charges in HSE06, and a neutral H atom by 1.7 to 3.2 eV. In eight small radicals in r²SCAN, each element's largest principal values were on average within 3% of those of PySCF with all electrons. In another, whose spin lies in a p orbital of O, r²SCAN's isotropic part there was 50% too large, and HSE06's 4%. At a Zn with spin in its d shell, the core's term that is left out can exceed the isotropic coupling. In six defects' cells in r²SCAN, four k-points moved the largest isotropic coupling by at most 3%, though in three the gap closed, so a larger cell, which wasn't tried, might not hold the electron so. LAK's and HSE06's values are at r²SCAN's structure, and would differ at their own. No second code has repeated a film.", "lab_check": "Against the largest principal values at ten nuclei, of interstitial Zn in ZnSe, H in CaF₂, muonium in MgO and the radicals ZnH, GaO and InO, HSE06's median miss was 5%, with eight within 30%, which passes our bars of 15% and three quarters. r²SCAN's was 5%, and LAK's 6%. But the only Ga and In among them, in GaO and InO, were 46 and 68% too small in HSE06, 30 and 44% in r²SCAN, and 10 and 12% in LAK. We found no measured coupling of a vacancy, or in a film.", "series": "Hyperfine couplings: single H atoms in oxygen vacancies in amorphous In–Ga–Zn oxide (In:Ga:Zn = 1:1:2)", "cell": {"name": "cell 1, site 132", "atoms_with_no_defect": "In18 Ga18 Zn36 O90", "side_Å": 12.81, "film's_density_g/cm³": 5.67}, "charge": "0", "hydrogen_is": "H on metal", "metals_about_the_vacant_site_in_the_perfect_film": "Ga2Zn", "atoms_within_4_Å_of_the_defect_or_described_below,_by_their_numbers_in_this_cell,_xyz_in_Å": "the vacant site: -0.04 0.09 0.11; H 161: 0.00 0.00 0.00; Ga 18: 0.13 1.50 -0.36; Zn 64: -1.75 -0.92 0.39; O 101: -0.56 -2.35 -0.05; O 95: -1.67 0.02 2.18; O 113: 0.09 2.76 0.97; O 141: 1.78 1.82 -1.21; O 123: -1.04 2.20 -1.68; O 74: -2.90 0.40 -0.55; O 158: 1.36 -1.52 -2.15; In 14: 0.20 -0.42 3.02; O 151: 1.96 -1.01 2.07; Zn 63: 2.42 0.04 -1.89; Zn 51: -2.18 0.36 -2.33; Ga 22: 2.95 0.55 1.75; In 3: -1.38 2.37 2.41; O 127: 3.57 0.12 -0.01; Zn 68: -2.76 2.44 -0.66; O 147: 0.16 1.53 3.68; Zn 40: -0.44 -3.67 1.31; Ga 26: 6.10 0.10 2.61; Ga 30: 2.64 -2.69 2.53; In 13: 5.16 5.00 0.69; O 122: 4.54 1.14 2.64", "electrons": "one more than O²⁻, OH⁻, H⁻ and H₂ need", "spin's_spread": {"r²SCAN": 0.028, "LAK": 0.028, "HSE06": 0.024}, "atom_with_the_most_spin_in_its_sphere": {"r²SCAN": "Ga 22", "LAK": "Ga 22", "HSE06": "Ga 22"}, "nuclei,_which_are_any_H_and_the_atoms_with_the_most_spin_or_contact_density": [{"nucleus": "¹H of atom 161", "neighbours_(and_how_many_O_each_metal_has)": "Ga at 1.55 Å (3 O), Zn at 2.01 Å (4 O); nearest O at 2.41 and 2.74 Å", "spin_in_s,_p_and_d": {"r²SCAN": "0.004 0.000 0.000", "LAK": "0.004 0.000 0.000", "HSE06": "0.003 0.000 0.000"}, "isotropic_coupling_MHz": {"r²SCAN": 15.4, "LAK": 14.6, "HSE06": 12.4}, "principal_values_MHz": {"r²SCAN": [13.9, 14.3, 18.1], "LAK": [13.1, 13.4, 17.4], "HSE06": [10.7, 11.0, 15.4]}}, {"nucleus": "⁶⁹Ga of atom 22", "neighbours": "O at 1.87, 1.91 and 1.91 Å; nearest metal Zn at 2.89 Å", "from_the_defect_Å": 3.44, "in_the_perfect_film": "O at 1.85, 1.88, 1.95, 1.96 and 2.01 Å; nearest metal Zn at 2.80 Å", "moved_from_there_Å": 3.04, "spin_in_s,_p_and_d": {"r²SCAN": "0.167 0.117 0.004", "LAK": "0.175 0.118 0.003", "HSE06": "0.175 0.118 0.008"}, "isotropic_coupling_MHz": {"r²SCAN": 3298, "LAK": 3501, "HSE06": 3420}, "principal_values_MHz": {"r²SCAN": [3224, 3226, 3443], "LAK": [3422, 3422, 3658], "HSE06": [3344, 3346, 3571]}}, {"nucleus": "¹⁷O of atom 122", "neighbours_(and_how_many_O_each_metal_has)": "Ga at 1.88 Å (4 O), Ga at 1.91 Å (3 O), Zn at 2.01 Å (4 O)", "from_the_defect_Å": 5.33, "in_the_perfect_film": "Ga at 1.81 Å (4 O), Zn at 1.88 Å (4 O), In at 2.22 Å (6 O)", "moved_from_there_Å": 0.59, "spin_in_s,_p_and_d": {"r²SCAN": "0.011 0.047 0.000", "LAK": "0.011 0.050 0.000", "HSE06": "0.012 0.047 0.000"}, "isotropic_coupling_MHz": {"r²SCAN": -102, "LAK": -102, "HSE06": -107}, "principal_values_MHz": {"r²SCAN": [-92, -92, -121], "LAK": [-93, -93, -121], "HSE06": [-97, -97, -127]}}, {"nucleus": "¹⁷O of atom 151", "neighbours_(and_how_many_O_each_metal_has)": "Ga at 1.87 Å (3 O), Ga at 1.88 Å (4 O), In at 2.08 Å (4 O)", "from_the_defect_Å": 3.0, "in_the_perfect_film": "Ga at 1.84 Å (4 O), Ga at 1.95 Å (5 O), In at 2.05 Å (5 O)", "moved_from_there_Å": 0.56, "spin_in_s,_p_and_d": {"r²SCAN": "0.009 0.044 0.000", "LAK": "0.009 0.048 0.000", "HSE06": "0.010 0.043 0.000"}, "isotropic_coupling_MHz": {"r²SCAN": -84, "LAK": -85, "HSE06": -89}, "principal_values_MHz": {"r²SCAN": [-75, -76, -102], "LAK": [-76, -77, -103], "HSE06": [-79, -80, -107]}}, {"nucleus": "⁶⁹Ga of atom 26", "neighbours": "O at 1.84, 1.84, 1.88 and 1.90 Å; nearest metal In at 3.08 Å", "from_the_defect_Å": 6.63, "in_the_perfect_film": "O at 1.81, 1.84, 1.86 and 1.91 Å; nearest metal In at 3.05 Å", "moved_from_there_Å": 0.07, "spin_in_s,_p_and_d": {"r²SCAN": "0.008 0.006 0.001", "LAK": "0.007 0.006 0.001", "HSE06": "0.007 0.006 0.001"}, "isotropic_coupling_MHz": {"r²SCAN": 155, "LAK": 143, "HSE06": 143}, "principal_values_MHz": {"r²SCAN": [151, 151, 165], "LAK": [138, 138, 153], "HSE06": [138, 138, 152]}}, {"nucleus": "⁶⁹Ga of atom 30", "neighbours": "O at 1.83, 1.85, 1.88 and 1.91 Å; nearest metal Zn at 3.17 Å", "from_the_defect_Å": 4.55, "in_the_perfect_film": "O at 1.82, 1.84, 1.85 and 1.91 Å; nearest metal Zn at 3.08 Å", "moved_from_there_Å": 0.08, "spin_in_s,_p_and_d": {"r²SCAN": "0.006 0.005 0.001", "LAK": "0.006 0.005 0.001", "HSE06": "0.006 0.005 0.001"}, "isotropic_coupling_MHz": {"r²SCAN": 128, "LAK": 118, "HSE06": 115}, "principal_values_MHz": {"r²SCAN": [124, 124, 136], "LAK": [113, 113, 126], "HSE06": [111, 111, 123]}}, {"nucleus": "¹¹⁵In of atom 13", "neighbours": "O at 2.08, 2.08, 2.21, 2.24, 2.32 and 2.45 Å; nearest metal Zn at 2.96 Å", "from_the_defect_Å": 7.18, "in_the_perfect_film": "O at 2.09, 2.13, 2.21, 2.26, 2.26 and 2.31 Å; nearest metal Zn at 2.98 Å", "moved_from_there_Å": 0.15, "spin_in_s,_p_and_d": {"r²SCAN": "0.002 0.002 0.001", "LAK": "0.002 0.002 0.001", "HSE06": "0.002 0.001 0.001"}, "isotropic_coupling_MHz": {"r²SCAN": 66.0, "LAK": 54.7, "HSE06": 59.4}, "principal_values_MHz": {"r²SCAN": [64.0, 64.2, 69.9], "LAK": [52.5, 52.6, 58.8], "HSE06": [57.4, 57.5, 63.3]}}], "ESR_pattern's_standard_deviation_mT": {"whole": {"r²SCAN": 132.3, "LAK": 140.3, "HSE06": 137.1}, "without_the_nucleus_that_adds_most": {"r²SCAN": 12.1, "LAK": 10.2, "HSE06": 10.6}}, "run_times": ["r²SCAN single point with spin, and hyperfine couplings, in VASP (162 atoms): 2,769 s on 16 vCPUs (AMD EPYC).", "LAK single point with spin, and hyperfine couplings, in VASP (162 atoms): 1,688 s on 16 vCPUs (AMD EPYC).", "HSE06 single point with spin, and hyperfine couplings, in VASP (162 atoms): 3,628 s on 32 vCPUs (AMD EPYC)."]}